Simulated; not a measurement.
{"formula": "MgPdO3", "space_group": "R3c", "property": "elastic stiffness", "method": {"name": "r²SCAN, from the stresses under strains of about 1% with the atoms relaxed, at 0 K", "program": "dft", "known_error": "In our tests of r²SCAN on semiconductors and insulators without moments, the bulk modulus was typically 6% from the measured one (167 crystals), and the shear modulus 4%, mostly too high (57)."}, "notes": ["The constants are the independent ones, in Voigt's notation, with x along a and y in the plane of a and b.", "The first three moduli are a polycrystal's, as Hill's means of Reuss's and Voigt's bounds, and they give the sound speeds and the Debye temperature. The hydrostatic bulk modulus is a single crystal's, in the limit of zero pressure. The minimum conductivity is Cahill's estimate of what vibrations alone would carry in the same solid fully disordered, at high temperature, and isn't the crystal's.", "An elastically stable crystal can still have unstable vibrations."], "caution": "The crystal's structure or ground state is in some doubt; see the notes after the results.", "structure": {"cell": {"a": 5.121, "c": 13.665}, "sites": [["Mg", "6a", 0, 0, 0], ["Pd", "6a", 0, 0, 0.2026], ["O", "18b", 0.0372, 0.3626, 0.2724]], "relaxed_in": "r²SCAN", "starting_structure": "a calculated one from the Open Quantum Materials Database"}, "values": {"bulk_modulus_GPa": 187, "shear_modulus_GPa": 96.7, "young_modulus_GPa": 247, "poisson_ratio": 0.28, "elastically_stable": true, "elastic_constants_GPa": {"C11": 307, "C12": 127, "C13": 138, "C33": 262, "C44": 129, "C14": -21.0}, "density_g_per_cm3": 5.74, "hydrostatic_bulk_modulus_GPa": 186, "bulk_modulus_bounds_GPa": [186, 187], "shear_modulus_bounds_GPa": [92.5, 101], "universal_anisotropy_index": 0.47, "bulk_over_shear_modulus": 1.93, "young_moduli_along_x_y_z_GPa": [216, 216, 174], "linear_compressibilities_along_x_y_z_per_TPa": [1.64, 1.64, 2.08], "longitudinal_sound_speed_km_per_s": 7.42, "transverse_sound_speed_km_per_s": 4.11, "mean_sound_speed_km_per_s": 4.57, "debye_temperature_K": 625, "minimum_lattice_thermal_conductivity_W_per_m_K": 1.8}, "ground_state": {"method": "r²SCAN", "program": "dft", "energy_above_hull_meV_per_atom": 33, "magnetic_order": "none"}, "notes_on_the_results": {"notes": ["The remaining notes are on the crystal's structure and ground state.", "In our tests on compounds of Rh, Ir, Pd, Pt or Au with oxygen or a halogen, so narrow a gap in r²SCAN was typically 45 to 65% narrower than HSE06's, which may itself be too wide."]}, "run_times": {"this_property": ["r²SCAN relaxation in a fixed cell for the elastic constants, 4 runs (10 atoms, 6×6×6 k-mesh, 4 steps): 12 to 20 s each on 16 vCPUs (AMD EPYC), summing to 60 s."]}}